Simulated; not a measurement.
{"formula": "GeO2", "space_group": "P4_2/mnm", "property": "a dopant's or impurity's charge states, levels and formation energy", "of": {"defect": "Be on Ge's site"}, "series": ["Guests on Ge's site in GeO2 (P4_2/mnm)", "Be on Ge's site in different crystals"], "results": {"r²SCAN": {"method": {"name": "r²SCAN supercell at one k-point, searched from several starting structures in PBEsol, corrected for its size, and set against HSE06's band edges, with the energies of the states that are stable or nearly so from a larger supercell of 234 atoms", "program": "VASP 6.6.1 for the supercells and the alignment of the band edges, and our DFT code for the host's permittivities, gap in HSE06 and competing phases, with our own scripts for the search, the relaxations and the size correction", "known_error": "As it's run here, against 16 measured levels of s and p elements on a site (12 in Si or Ge), this method was 0.09 eV off on average, or 7% of the gap (34% at worst), where guessing mid-gap is 31% off. That passed our mark. It gave no value for 2 more. The tests of the method as it's run here weren't blind: the calculation, and our rules for which values count, were refined after results on those cases had been seen, though nothing was fitted to them. Formation energies were checked only for 8 interstitial 3d metals in Si, and were 0.43 eV (16%) from measured ones on average, and mostly too low.", "formation_energies": "They are VASP's, all raised by 0.01 eV, which is our DFT code's difference from it on single points at a charge of −2, each with its own elements. That is because VASP's PAW files here are lighter."}, "values": {"host_band_gap_in_HSE06_eV": 3.76, "stable_charges": [0, -1, -2], "further_charges_may_be_stable": true, "transition_levels": [{"charges": "0/-1", "above_valence_band_eV": 0.1, "below_conduction_band_eV": 3.66}, {"charges": "-1/-2", "above_valence_band_eV": 1.43, "below_conduction_band_eV": 2.33}], "formation_energy_with_fermi_level_at_valence_band_top_eV": {"0": 5.45, "-1": 5.54, "-2": 6.97}, "formation_energy_with_fermi_level_in_mid_gap_eV": 3.21, "growth_for_these_energies": {"favours_the_defect": "most", "chemical_potentials_from_elements_at_0_K_eV": {"Be": -4.9, "Ge": -3.25}, "in_equilibrium_with": ["O₂ gas at 1000 K and 1 bar", "solid Be₂GeO₄ from the Materials Project"]}, "unpaired_electrons": {"0": 0, "-1": 1, "-2": 0}}, "bader_charges": {"method": "Bader's partition of r²SCAN's density in our DFT code, on VASP's structures and spins, in units of e. They are usually much smaller than formal charges.", "by_the_cell's_charge": {"0": {"guest": 1.79, "atom_that_it_replaces": 2.61, "nearest_neighbours": [{"element": "O", "count": 4, "mean_charge": -1.22, "in_the_perfect_crystal": -1.3}]}, "−1": {"atom_that_it_replaces": 2.61, "nearest_neighbours": [{"element": "O", "count": 6, "mean_charge": -1.29, "in_the_perfect_crystal": -1.3}]}, "−2": {"atom_that_it_replaces": 2.61, "nearest_neighbours": [{"element": "O", "count": 6, "mean_charge": -1.36, "in_the_perfect_crystal": -1.3}]}}}, "second_code": {"method": "Our DFT code repeated the stable states in r²SCAN as single points on VASP's structures and spins, with its own PAW files and its own energies of the elements. It then searched each for a lower electronic state, with the spin free and the atoms held. The structures, the band edges, any change in a larger supercell and any hydrogen-like estimate are taken from the first calculation, so those aren't checked.", "levels_above_valence_band": {"(0/−1)": {"VASP_eV": 0.1, "dft_eV": 0.23, "difference_as_percent_of_the_gap": 3.6}, "(−1/−2)": {"VASP_eV": 1.43, "dft_eV": 1.36, "difference_as_percent_of_the_gap": -1.7}}, "formation_energy_from_the_elements_in_mid_gap": {"VASP_eV": 1.56, "dft_eV": 1.56, "difference_as_percent": 0.4}, "search_by_charge": {"0": "It found no state more than 0.05 eV lower.", "−1": "It found no state more than 0.05 eV lower.", "−2": "It found no state more than 0.05 eV lower."}}, "g0w0": {"method": "Our DFT code ran G₀W₀ from r²SCAN, without spin–orbit coupling, on the host's own cell, with a k-mesh of 5×3×3, and on the defect's closed shells, with the supercell's 96 sites and one k-point. A closed shell's quasiparticle gives the level with the atoms held, and our own code corrects that for the cell's size, taking its charge as a point. VASP's energy of the relaxation that follows is added where an electron leaves, and subtracted where one arrives. A level that takes several electrons at once is the mean of its steps. These levels weren't converged in the cell's size or checked against measurements, and a d or f level can depend strongly on the functional from which G₀W₀ starts.", "host's_gap_eV": 4.47, "levels": {"(0/−1)": {"r²SCAN's_level_as_percent_of_HSE06's_gap": 3, "G₀W₀'s_level_above_its_valence_band_eV": 0.79, "as_percent_of_its_gap": 18, "steps": [{"from_charge": 0, "to_charge": -1, "G₀W₀'s_level_with_the_atoms_held_eV": 5.14, "r²SCAN's_relaxation_energy_eV": 4.37, "change_in_a_larger_supercell_eV": 0.03}]}, "(−1/−2)": {"r²SCAN's_level_as_percent_of_HSE06's_gap": 38, "G₀W₀'s_level_above_its_valence_band_eV": 0.99, "as_percent_of_its_gap": 22, "steps": [{"from_charge": -2, "to_charge": -1, "G₀W₀'s_level_with_the_atoms_held_eV": 0.66, "r²SCAN's_relaxation_energy_eV": 0.35, "change_in_a_larger_supercell_eV": -0.02}]}}}}, "HSE06": {"method": {"name": "HSE06 supercell at one k-point, with the atoms relaxed from where r²SCAN left them after a search in PBEsol, and corrected for its size, with r²SCAN's changes of energy in a larger supercell of 234 atoms", "program": "Our DFT code, after the semilocal runs in VASP 6.6.1, with our own scripts for the search, the relaxations and the size correction", "known_error": "As it's run here, against 18 measured levels of s and p elements on a site (13 in Si or Ge), this method was 0.08 eV off on average, or 9% of the gap (36% at worst), and mostly too high, where guessing mid-gap is 32% off. That passed our mark. The tests of the method as it's run here weren't blind: the calculation, and our rules for which values count, were refined after results on those cases had been seen, though nothing was fitted to them."}, "values": {"host_band_gap_eV": 3.78, "stable_charges": [0, -1, -2], "further_charges_may_be_stable": true, "transition_levels": [{"charges": "0/-1", "above_valence_band_eV": 0.8, "below_conduction_band_eV": 2.98}, {"charges": "-1/-2", "above_valence_band_eV": 0.98, "below_conduction_band_eV": 2.8}], "capture_of_a_carrier": {"charge_before": -1, "captures": "electron", "zero_phonon_line_eV": 2.8, "relaxation_energy_eV": 1.45, "mean_phonon_energy_meV": 63, "huang_rhys_factor": 22.8, "classical_barrier_to_nonradiative_capture_eV": 0.32, "emission_peak_if_radiative_eV": 1.35, "emission_width_at_300_K_eV": 0.78}}}, "DD-RSH-CAM": {"method": {"name": "DD-RSH-CAM supercell at one k-point, with the atoms relaxed from where r²SCAN left them after a search in PBEsol, and from its own state with a further hole, and corrected for its size, with r²SCAN's changes of energy in a larger supercell of 234 atoms", "program": "Our DFT code, after the semilocal runs in VASP 6.6.1, with our own scripts for the search, the relaxations and the size correction", "known_error": "As it's run here, against 16 measured levels of s and p elements on a site (13 in Si or Ge), this method was 0.10 eV off on average, or 10% of the gap (42% at worst), and mostly too high, where guessing mid-gap is 31% off. That passed our mark. It gave no value for 2 more. The tests of the method as it's run here weren't blind: the calculation, and our rules for which values count, were refined after results on those cases had been seen, though nothing was fitted to them."}, "values": {"host_band_gap_eV": 5.19, "stable_charges": [0, -2], "further_charges_may_be_stable": true, "transition_levels": [{"charges": "0/-2", "above_valence_band_eV": 2.27, "below_conduction_band_eV": 2.93}]}}}, "formation_energy_from_the_elements_in_mid_gap": {"about": "The guest comes from its element at 0 K, and any atom that it replaces returns to its own, so no compound limits their chemical potentials. The Fermi level is in the middle of HSE06's gap, and each method has its own lowest charge there. The elements have r²SCAN's structures and magnetic orders in each method, but for weak moments and moves worth under 0.05 eV, and any change that r²SCAN found in a larger supercell is added in each, unless the notes on HSE06 say otherwise. Unless it's noted otherwise, the r²SCAN and rev-vdW-DF2 values are VASP's, shifted by our DFT code's difference from it on single points in r²SCAN. The HSE06 value comes from the same code and supercells as its levels, with no dispersion forces. The rev-vdW-DF2 value comes from single points in VASP on r²SCAN's structures and spins, at each charge within 0.5 eV of the lowest in r²SCAN. HSE06's and rev-vdW-DF2's formation energies haven't been checked against measurements.", "r²SCAN": {"program": "VASP, shifted towards our DFT code", "charge": -2, "energy_eV": 1.56}, "HSE06": {"program": "our DFT code", "charge": -2, "energy_eV": 1.62, "by_charge_with_fermi_level_at_valence_band_top_eV": {"0": 3.62, "−1": 4.42, "−2": 5.4}}, "rev-vdW-DF2": {"program": "VASP, shifted towards our DFT code", "charge": -2, "energy_eV": 1.14}, "agreement": {"on_the_sign": "they agree", "spread_eV": 0.48, "spread_as_percent_of_the_mean_size": 33}}, "explaining_quantities": {"about": "These are for the first supercell, and the charges that came out stable, except those whose energy is only an estimate. Each functional relaxes from the last one's structure, and stops once it's predicted to gain under 8 meV more (16 in r²SCAN, after its first step), so distances may be a few hundredths of an Å off its own minimum, or still the last one's. One k-point can split bonds that should be equal, by as much as 6% for a soft centre in a narrow gap, and so a splitting of that size doesn't show a real distortion. A guest's move off its site may be false too. Orbitals are Kohn–Sham ones at the supercell's one k-point, which misses the band edges, and count from that functional's own valence-band top with no correction for the cell's charge, so they aren't transition levels. The nearest atoms needn't all be bonded.", "host_band_edges_on_r²SCAN's_structure_with_the_mean_potentials_aligned": {"r²SCAN": {"valence_band_top_eV": 0.0, "conduction_band_bottom_eV": 2.48}, "HSE06": {"valence_band_top_eV": -0.94, "conduction_band_bottom_eV": 2.82}}, "host_static_permittivity_in_r²SCAN_principal_values": [10.5, 14.3, 14.3], "r²SCAN": {"moments_and_shares": "within VASP's atomic spheres", "nearest_atoms_of_the_replaced_atom_Å": {"O": [1.88, 1.88, 1.88, 1.88, 1.9, 1.9]}, "by_charge": {"0": {"nearest_atoms_Å": {"O": [1.62, 1.65, 1.75, 1.91, 2.09, 2.11]}, "guest_off_its_site_Å": 0.44, "largest_move_of_a_host_atom_Å": 0.83, "the_cell's_moment_μB": 0, "highest_filled_orbital": {"eV": 0.05, "percent_on_the_guest": 0}, "lowest_empty_orbital": {"eV": 2.98, "percent_on_the_guest": 0}}, "-1": {"nearest_atoms_Å": {"O": [1.83, 1.83, 1.83, 1.84, 1.86, 1.91]}, "guest_off_its_site_Å": 0.02, "largest_move_of_a_host_atom_Å": 0.07, "the_cell's_moment_μB": 1, "moment_on_the_guest_μB": -0.01, "highest_filled_orbital": {"eV": -0.09, "percent_on_the_guest": 0}, "lowest_empty_orbital": {"eV": 0.16, "percent_on_the_guest": 0}}, "-2": {"nearest_atoms_Å": {"O": [1.83, 1.84, 1.84, 1.85, 1.88, 1.93]}, "guest_off_its_site_Å": 0.03, "largest_move_of_a_host_atom_Å": 0.09, "the_cell's_moment_μB": 0, "highest_filled_orbital": {"eV": 0.17, "percent_on_the_guest": 0}, "lowest_empty_orbital": {"eV": 3.63, "percent_on_the_guest": 0}}}}, "HSE06": {"moments_and_shares": "Hirshfeld's and Voronoi's, in our DFT code", "nearest_atoms_of_the_replaced_atom_Å": {"O": [1.88, 1.88, 1.88, 1.88, 1.91, 1.91]}, "by_charge": {"0": {"nearest_atoms_Å": {"O": [1.63, 1.65, 1.71, 1.84, 2.18, 2.27]}, "guest_off_its_site_Å": 0.51, "largest_move_of_a_host_atom_Å": 0.97, "the_cell's_moment_μB": 0, "highest_filled_orbital": {"eV": 0.05, "percent_on_the_guest": 0}, "lowest_empty_orbital": {"eV": 4.77, "percent_on_the_guest": 0}}, "-1": {"nearest_atoms_Å": {"O": [1.68, 1.84, 1.87, 1.88, 1.96, 2.08]}, "guest_off_its_site_Å": 0.21, "largest_move_of_a_host_atom_Å": 0.11, "the_cell's_moment_μB": 1, "moment_on_the_guest_μB": 0.0, "highest_filled_orbital": {"eV": -0.04, "percent_on_the_guest": 0}, "lowest_empty_orbital": {"eV": 1.83, "percent_on_the_guest": 0}}, "-2": {"nearest_atoms_Å": {"O": [1.84, 1.85, 1.85, 1.86, 1.9, 1.95]}, "guest_off_its_site_Å": 0.03, "largest_move_of_a_host_atom_Å": 0.09, "the_cell's_moment_μB": 0, "highest_filled_orbital": {"eV": 0.06, "percent_on_the_guest": 0}, "lowest_empty_orbital": {"eV": 4.96, "percent_on_the_guest": 0}}}}, "DD-RSH-CAM": {"moments_and_shares": "Hirshfeld's and Voronoi's, in our DFT code", "nearest_atoms_of_the_replaced_atom_Å": {"O": [1.87, 1.87, 1.87, 1.87, 1.92, 1.92]}, "by_charge": {"0": {"nearest_atoms_Å": {"O": [1.58, 1.59, 1.6, 2.49, 2.49, 2.55]}, "guest_off_its_site_Å": 0.82, "largest_move_of_a_host_atom_Å": 0.11, "the_cell's_moment_μB": 2, "moment_on_the_guest_μB": 0.0, "highest_filled_orbital": {"eV": -0.07, "percent_on_the_guest": 0}, "lowest_empty_orbital": {"eV": 4.37, "percent_on_the_guest": 0}}, "-2": {"nearest_atoms_Å": {"O": [1.86, 1.87, 1.87, 1.88, 1.93, 1.99]}, "guest_off_its_site_Å": 0.03, "largest_move_of_a_host_atom_Å": 0.09, "the_cell's_moment_μB": 0, "highest_filled_orbital": {"eV": 0.07, "percent_on_the_guest": 0}, "lowest_empty_orbital": {"eV": 6.5, "percent_on_the_guest": 0}}}}}, "structure": {"host": {"relaxed_in": "r²SCAN", "relaxed_by": "our DFT code", "cell": {"a": 4.412, "c": 2.87}, "sites": [["Ge", "2a", 0, 0, 0], ["O", "4f", 0.3061, 0.3061, 0]], "starting_structure": "a measured one from the Crystallography Open Database"}, "defect_in_r²SCAN": {"supercell_vectors_Å": [[0.0, 8.823, -5.74], [8.823, 0.0, -5.74], [-8.823, 0.0, -5.74]], "the_16_nearest_atoms_from_the_guest_by_charge_Å": {"0": [["O", -0.41, 0.84, -1.33], ["O", -0.9, -1.38, 0.06], ["O", -0.54, 0.78, 1.47], ["O", 1.71, 0.65, 0.55], ["O", 1.27, -0.92, -1.38], ["O", 1.47, -0.58, 1.4], ["Ge", 0.44, -0.04, -2.73], ["Ge", 0.36, 0.06, 2.9], ["O", -2.67, 1.34, 0.05], ["Ge", -1.74, 2.15, -1.38], ["Ge", -1.73, -2.22, -1.36], ["Ge", -1.78, 2.15, 1.49], ["O", -0.92, 3.04, 0.06], ["Ge", -1.76, -2.22, 1.47], ["O", -0.92, -1.38, -2.82], ["O", -0.86, -1.4, 2.9]], "-1": [["O", -0.86, 0.83, 1.38], ["O", 0.84, -0.87, 1.38], ["O", -0.86, 0.83, -1.39], ["O", 0.84, -0.87, -1.39], ["O", 1.32, 1.31, 0.0], ["O", -1.35, -1.35, 0.0], ["Ge", -0.01, -0.02, 2.79], ["Ge", -0.01, -0.02, -2.8], ["O", -1.37, 3.07, 0.0], ["O", 3.07, -1.38, 0.0], ["Ge", -2.18, 2.15, 1.42], ["O", -3.1, 1.34, 0.0], ["Ge", -2.18, 2.15, -1.43], ["Ge", 2.17, 2.17, 1.41], ["Ge", 2.17, 2.17, -1.42], ["Ge", 2.15, -2.18, 1.42]], "-2": [["O", -0.86, 0.83, 1.39], ["O", 0.84, -0.87, 1.39], ["O", -0.86, 0.83, -1.4], ["O", 0.84, -0.87, -1.4], ["O", 1.33, 1.32, -0.01], ["O", -1.36, -1.37, -0.01], ["Ge", -0.01, -0.02, 2.78], ["Ge", -0.01, -0.02, -2.79], ["Ge", -2.17, 2.13, 1.42], ["Ge", -2.17, 2.13, -1.43], ["Ge", 2.16, 2.16, 1.4], ["Ge", 2.14, -2.17, 1.42], ["Ge", 2.16, 2.16, -1.41], ["O", -1.38, 3.07, -0.01], ["Ge", 2.14, -2.17, -1.43], ["O", 3.08, -1.38, -0.01]]}}}, "notes": {"on all the methods": ["Charges from 0 to −2 were calculated, in a supercell of 96 atoms whose images lie 10.5 Å apart. There, at one mean-value k-point, away from Γ, VASP relaxed 35 defect structures with PBEsol, and then, with r²SCAN, the best at each charge that the defect held. A relaxation stops, often at its first step in the second functional, once it is predicted to gain under 4 meV more in the first or 8 meV in the second (16 after its first step), and that gain is counted. One that runs out of steps may have up to 50 meV left. The size correction (after Kumagai and Oba) uses a static permittivity of 10.5 to 14.3 by axis. Of the structures in PBEsol, 20 began from random distortions, at charges of 0, −1 and −2. Where PBEsol left other forms near the best there, the lowest few were relaxed in r²SCAN too. Last, one in PBEsol began from the best structure of a nearby charge. That stage found no clearly lower state that is counted.", "No run was made at a positive charge, since the search stops where PBEsol shows no level of the defect's own for more holes, so such a state isn't ruled out.", "Only the nearest neighbours are listed, so longer bonds may be left out.", "Every value leaves out spin–orbit coupling, which in r²SCAN hardly changes the host's gap.", "The host was relaxed with its symmetry kept. On a coarser k-mesh that both codes took, VASP's gap with the supercell's PAW files differs from our DFT code's in HSE06 by −0.042 eV (−1.1%), and in DD-RSH-CAM by −0.134 eV (−2.6%). The conduction-band bottom is set by our DFT code's gap, so depths below it from VASP's cells would change by as much against VASP's own.", "DD-RSH-CAM's share of exact exchange comes from the electronic permittivity in r²SCAN, and wasn't made self-consistent. Fitted to the screening in the random-phase approximation on r²SCAN's bands, its inverse range is 1.53 Å⁻¹.", "The search can still miss a lower structure. In 91 settled defects of a random sample, twelve further random starting structures at each charge that they held lowered the least energy at some Fermi level by over 0.1 eV in 11, in r²SCAN's first supercell. The median of those falls was 0.4 eV (17% of the gap), and the largest 1.9 eV. Counting unstable charges too, 27 of 424 states fell by over 0.1 eV. This record's values include no such further random structures.", "To scale any error here, 0.1 eV is 2.7% of this crystal's gap in HSE06. The tests and other runs of ours that the methods' notes cite mostly used earlier builds of the programs."], "on r²SCAN": ["Aligned by the mean electrostatic potential, HSE06's valence-band top lies 0.94 eV below r²SCAN's, and its conduction-band bottom 0.34 eV above r²SCAN's, whose gap is 2.48 eV with the supercell's settings. Unless it is said below, a deep level stays put while those edges move, so its depth changes by that edge's shift.", "With r²SCAN, VASP also relaxed the states that are stable or nearly so in a larger supercell, of 234 atoms whose images lie 13.5 Å apart, and corrected them likewise. That changed their energies by −0.04 eV at 0, −0.01 eV at −1, 0.00 eV at −1 with the hole trapped and −0.03 eV at −2. The results include those changes, while the structures and the relaxation that follows a capture are the first cell's. Any other charge takes the change of the nearest one that was repeated without a trapped carrier. Counting from the valence-band top, the first cell alone gave (0/−1) unsettled at 0.06 eV; (−1/−2) at 1.45 eV.", "At a charge of −2, it has 6 O at 1.83 to 1.93 Å, where Ge had 6 O at 1.88 to 1.91 Å. At a charge of −1, with one unpaired electron and 59% of the atoms' spin on six O, it has 6 O at 1.83 to 1.91 Å, where Ge had 6 O at 1.88 to 1.91 Å. At a charge of 0, it has 4 O at 1.62 to 1.91 Å, where Ge had 6 O at 1.88 to 1.91 Å (of which 2 O are now 2.10 Å away), and lies 0.4 Å off the site, and one O atom has moved 0.8 Å off its site, and two O have formed a bond of 1.51 Å.", "The following capture's numbers are only for information, and aren't settled, since its level may in truth be shallow. At a charge of −1 the defect can capture an electron from the conduction-band bottom, which frees 2.33 eV. The atoms then move, by 0.5 amu^½ Å in mass-weighted distance, and give 0.48 eV to phonons, so the emission peaks at 1.85 eV. Of that relaxation, 0.33 eV is the correction for the cell's size, mostly for the ions' polarisation beyond it. The motion and its forces are only those within the cell. By the forces that set off that motion, the phonons' mean energy is 86 meV, and so the Huang–Rhys factor is 5.6. That makes the band 0.48 eV wide at half its height in the cold, and 0.49 eV at 300 K. The two states' parabolas cross 1.8 eV up, which is the classical barrier to capture without light. Any error in HSE06's gap passes into these energies.", "O₂ is taken as no richer than at 1000 K and 1 bar, and all else is at 0 K. With the Fermi level less than 0.27 eV below the conduction-band bottom its energy is below zero, so it would form until it had pushed the Fermi level back.", "The level (0/−1) lies inside r²SCAN's own valence band, and would leave the gap if it moved with that edge to HSE06's. The depth of the level (−1/−2) is nearly all the valence-band top's move to HSE06's and the size correction, so it may in truth be shallow. HSE06 often makes so wide a gap too narrow, by a few tenths of an eV or, in the widest, by over 2 eV, so levels may lie further from one edge or both than is given, and one just inside the true gap may be missed. The edges' error also passes into the formation energies of charged states, and of those with a shallow or localised carrier.", "The chemical potentials rest on energies at 0 K in r²SCAN, by our DFT code, of the elements, the host and any competing phases, each relaxed within its symmetry and searched for lower magnetic states in small cells. Those phases were picked from lists of known and predicted crystals by earlier calculations and learned potentials' estimates, so one may have been missed. Unmeasured cells that seem to be only the host with a little of the guest weren't counted.", "The potentials depend on a compound of which our lists have no measured structure. If it isn't really so stable, the defect would usually cost less.", "Between the charges 0 and −1 this Be's Bader charge changes by only 0.01 e, so the carriers that make that difference probably lie mostly on the host's atoms.", "Between the charges −1 and −2 this Be's Bader charge changes by only 0.01 e, so the carriers that make that difference probably lie mostly on the host's atoms.", "This Be has no valence electron left to give once the defect's charge is −2, so at 0 the further holes are on the host's atoms."], "on HSE06": ["Our DFT code then relaxed the perfect cell and five of the defect's structures in HSE06, on the same lattice. The perfect cell's atoms moved by up to 0.01 Å, which gained 0.04 eV, and the defect's structures were given the same moves beforehand. The valence-band top and the gap of 3.78 eV are HSE06's by our DFT code for the crystal's own cell, whose atoms were relaxed likewise, but on a k-mesh and with its symmetry kept. That widened the gap by 0.02 eV.", "At each structure's end our DFT code searched for a lower electronic state, with the net spin free. The atoms were held in that search, so it can miss a state that is lower only once they have moved. For the states that count it found none more than 0.03 eV lower.", "With r²SCAN, VASP also relaxed the states that are stable or nearly so in a larger supercell, of 234 atoms whose images lie 13.5 Å apart, and corrected them likewise. That changed their energies by −0.04 eV at 0, −0.01 eV at −1 and −0.03 eV at −2. HSE06 wasn't run in that cell, and its energies at those charges are given the same changes. Any other charge takes the change of the nearest one that was repeated without a trapped carrier. Where its own hole is spread and not trapped, that state takes the change of the one without it.", "As the Fermi level rises through the gap, the defect's charge goes from 0 to −1, then −2. (0/−1) lies 0.80 eV above the valence-band top and 2.98 eV below the conduction-band bottom. (−1/−2) lies 0.98 eV above the valence-band top and 2.80 eV below the conduction-band bottom. No positive state was found to be stable in the gap.", "Counting from the valence-band top, the study from r²SCAN's energies, in HSE06's gap of 3.76 eV on r²SCAN's structure, has (0/−1) at 0.10 eV; (−1/−2) at 1.43 eV.", "At a charge of −2, it has 6 O at 1.84 to 1.95 Å, where Ge had 6 O at 1.87 to 1.92 Å. At a charge of −1, with one unpaired electron and 81% of the atoms' spin on one O, it has 5 O at 1.68 to 1.96 Å, where Ge had 6 O at 1.87 to 1.92 Å (of which 1 O is now 2.08 Å away). At a charge of 0, it has 4 O at 1.63 to 1.84 Å, where Ge had 6 O at 1.87 to 1.92 Å (of which 2 O are now 2.18 to 2.27 Å away), and lies 0.5 Å off the site, and one O atom has moved 1.0 Å off its site, and two O have formed a bond of 1.44 Å.", "The defect's own relaxation in HSE06 gained 0.16 eV at 0, 0.04 eV at −1 and 0.04 eV at −2.", "At a charge of −1 the defect can capture an electron from the conduction-band bottom, which frees 2.80 eV. The atoms then move, by 2.2 amu^½ Å in mass-weighted distance, and give 1.45 eV to phonons, so the emission peaks at 1.35 eV. Of that relaxation, 0.37 eV is the correction for the cell's size, mostly for the ions' polarisation beyond it. The motion and its forces are only those within the cell. By the forces that set off that motion, the phonons' mean energy is 63 meV, and so the Huang–Rhys factor is 23. That makes the band 0.71 eV wide at half its height in the cold, and 0.78 eV at 300 K. The two states' parabolas cross 0.32 eV up, which is the classical barrier to capture without light. Any error in HSE06's gap passes into these energies. Stiff modes rule the phonons' mean energy, so the Huang–Rhys factor is a lower bound. This hybrid's light, as it's calculated here, wasn't checked against measurement.", "The charge −1 is stable by only 0.09 eV, which is within this method's error, so it may not be stable at all. HSE06 often makes so wide a gap too narrow, by a few tenths of an eV or, in the widest, by over 2 eV, so levels may lie further from one edge or both than is given, and one just inside the true gap may be missed.", "The search can miss holes that are trapped on separate anions, and the hybrid was given a further start for them only where its notes say so, on one choice of atoms. So a state with several holes may lie lower than any here, by some tenths of an eV or more, which would move or add levels on the valence band's side.", "This Be has no valence electron left to give once the defect's charge is −2, so at 0 the further holes are on the host's atoms."], "on DD-RSH-CAM": ["Our DFT code then relaxed the perfect cell and six of the defect's structures in DD-RSH-CAM, on the same lattice. The perfect cell's atoms moved by up to 0.01 Å, which gained 0.12 eV, and the defect's structures were given the same moves beforehand. The valence-band top and the gap of 5.19 eV are DD-RSH-CAM's by our DFT code for the crystal's own cell, whose atoms were relaxed likewise, but on a k-mesh and with its symmetry kept. That widened the gap by 0.04 eV. DD-RSH-CAM's share of exact exchange falls from 100% at short range to 25% at long range, which is the inverse of the crystal's electronic permittivity, and is half way between at 0.3 Å.", "At each structure's end our DFT code searched for a lower electronic state, with the net spin free. The atoms were held in that search, so it can miss a state that is lower only once they have moved. For the states that count it found none more than 0.03 eV lower.", "At a charge of 0 the defect was also relaxed from this hybrid's state at a charge of −1, with a further hole put on another O nearby, which gave the state that counts, whose gain on relaxing is from there. It takes the larger supercell's change at −1, whatever is said of its own charge.", "With r²SCAN, VASP also relaxed the states that are stable or nearly so in a larger supercell, of 234 atoms whose images lie 13.5 Å apart, and corrected them likewise. That changed their energies by −0.04 eV at 0, −0.01 eV at −1 and −0.03 eV at −2. DD-RSH-CAM wasn't run in that cell, and its energies at those charges are given the same changes. Any other charge takes the change of the nearest one that was repeated without a trapped carrier. Where its own hole is spread and not trapped, that state takes the change of the one without it.", "As the Fermi level rises through the gap, the defect's charge goes from 0 to −2. (0/−2) lies 2.27 eV above the valence-band top and 2.93 eV below the conduction-band bottom. It takes more than one electron at once, but there the charge −1 lies 0.02 eV higher, so near that a negative U isn't shown. No positive state was found to be stable in the gap.", "Counting from the valence-band top, the study from r²SCAN's energies, in HSE06's gap of 3.8 eV, has (0/−1) at 0.10 eV; (−1/−2) at 1.43 eV. That puts (0/−1) 3.66 eV and (−1/−2) 2.33 eV below HSE06's conduction-band bottom.", "At a charge of −2, it has 6 O at 1.86 to 1.99 Å, where Ge had 6 O at 1.87 to 1.92 Å. At a charge of 0, with two unpaired electrons and 88% of the atoms' spin on two O, it has 3 O at 1.59 Å, where Ge had 6 O at 1.87 to 1.92 Å (of which 3 O are now 2.49 to 2.57 Å away), and lies 0.8 Å off the site.", "The defect's own relaxation in DD-RSH-CAM gained 0.60 eV at 0, 0.13 eV at −1 and 0.09 eV at −2.", "The following capture's numbers are only for information, and aren't settled, since one of its two states isn't counted as stable. At a charge of 0 the defect can capture an electron from the conduction-band bottom, which frees 2.91 eV. The atoms then move, by 3.2 amu^½ Å in mass-weighted distance, and give 1.48 eV to phonons, so the emission peaks at 1.43 eV. Of that relaxation, 0.37 eV is the correction for the cell's size, mostly for the ions' polarisation beyond it. The motion and its forces are only those within the cell. By the forces that set off that motion, the phonons' mean energy is 64 meV, and so the Huang–Rhys factor is 23. That makes the band 0.73 eV wide at half its height in the cold, and 0.79 eV at 300 K. The two states' parabolas cross 0.35 eV up, which is the classical barrier to capture without light. Any error in DD-RSH-CAM's gap passes into these energies. This capture is at the level (0/−1), 2.28 eV above the valence-band top and 2.91 eV below the conduction-band bottom. That isn't among the levels above, since the state at a charge of −1 misses being stable by 0.02 eV where it comes nearest. In that state, with one unpaired electron and 87% of the atoms' spin on one O, it has 5 O at 1.67 to 2.00 Å, where Ge had 6 O at 1.87 to 1.92 Å (of which 1 O is now 2.12 Å away).", "In our tests on oxides of Zn, Cd or main-group metals, DD-RSH-CAM's gap was usually wider than the measured one, in nine of them by 0.7 eV on average. So this gap may be too wide, and levels may lie nearer one edge or both than is given.", "The search can miss holes that are trapped on separate anions, and the hybrid was given a further start for them only where its notes say so, on one choice of atoms. So a state with several holes may lie lower than any here, by some tenths of an eV or more, which would move or add levels on the valence band's side.", "A further hole began with its spin parallel to the others. "]}, "run_times": ["HSE06 single point, with a search for lower states, in our DFT code, 2 runs (96 atoms): 311 to 432 s each on 8 vCPUs (AMD EPYC, Intel Xeon).", "HSE06 relaxation, with a search for lower states, in our DFT code, 6 runs (96 atoms): 208 to 5,283 s each on 8 vCPUs (AMD EPYC, Intel Xeon).", "HSE06 band edges of the host in our DFT code (6 atoms): 5 s on 16 vCPUs (AMD EPYC).", "HSE06 relaxation of the host's own cell in our DFT code (6 atoms): 18 s on 8 vCPUs (AMD EPYC).", "HSE06 band edges of the host in our DFT code (6 atoms): 11 s on 8 vCPUs (AMD EPYC).", "DD-RSH-CAM single point, with a search for lower states, in our DFT code, 2 runs (96 atoms): 430 to 1,232 s each on 8 vCPUs (AMD EPYC).", "DD-RSH-CAM relaxation, with a search for lower states, in our DFT code, 7 runs (96 atoms): 293 to 9,831 s each on 8 vCPUs (AMD EPYC, Intel Xeon).", "DD-RSH-CAM band edges of the host in our DFT code (6 atoms): 8 s on 16 vCPUs (AMD EPYC).", "DD-RSH-CAM relaxation of the host's own cell in our DFT code (6 atoms): 23 s on 8 vCPUs (AMD EPYC).", "DD-RSH-CAM band edges of the host in our DFT code (6 atoms): 26 s on 8 vCPUs (AMD EPYC).", "HSE06 single point of a reference in our DFT code, 2 runs (2 atoms): 10 to 20 s each on 8 vCPUs (AMD EPYC).", "r²SCAN single point, with a search for lower states, in our DFT code, 4 runs (96 atoms): 49 to 254 s each on 8 vCPUs (AMD EPYC, Intel Xeon).", "r²SCAN single point of a reference in our DFT code, 2 runs (2 atoms): 3 to 4 s each on 8 vCPUs (AMD EPYC).", "G₀W₀ of the host in our DFT code (6 atoms): 15 s on 16 vCPUs (Intel Xeon).", "G₀W₀ of a doped supercell in our DFT code, 2 runs (96 atoms): 72 to 272 s each on 16 vCPUs (AMD EPYC)."]}